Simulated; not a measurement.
{"formula": "CuMnTe4", "space_group": "P2/m", "property": "orbital make-up of the electronic states", "method": {"name": "r²SCAN+rVV10, with Löwdin's projections of the states", "program": "our DFT code", "known_error": "In our tests on 61 crystals, our DFT code and VASP agreed within 0.05 eV on a centre and 1 point on a share nine times in ten, but another choice of orbitals often changes a share by 10 to 60% of itself, and typically moves a centre by 0.1 eV, or by 0.3 for an early metal's d and 0.7 for a metal's p."}, "notes": ["Our DFT code projects the states on free atoms' orbitals, made orthogonal by Löwdin's method, and our own script averages over energy, so counts and shares are approximate.", "A shell's centre is the mean energy of the middle 80% of its filled states, over all its element's atoms, and its marks are the means around their 10% and 90% points. Its count includes its share of the bonds, so a formally empty shell has one too.", "Energies are from the Fermi level, and states are counted down to −12 eV, or −17 for Te 5s and Te 5p. A shell may have gaps between its marks, so its centre is a mean and needn't be a level. Weight in a distant band can pull a mark far out, and the centre too.", "Densities of states are of both spins, and are converged to about 5%, except beside narrow peaks and in dips. Those at the Fermi level are averaged over about 0.1 eV, so beside a steep edge they take in its tail.", "The rest of the states lies in shells that aren't named, such as most elements' outer s, or in no orbital, as between the atoms. Most metals' empty p shells aren't projected on, so their neighbours' counts and shares take in part of that weight.", "These states are calculated without spin–orbit coupling, which would split Te 5p.", "The remaining notes are on the crystal's structure and ground state.", "r²SCAN+rVV10 can give a metal moments that are too large, or that the real one lacks, and can choose the wrong order."], "caution": "The crystal's structure or ground state is in some doubt; see the notes after the results.", "structure": {"cell": {"a": 5.572, "b": 3.956, "c": 7.104, "beta": 91.07}, "sites": [["Cu", "1a", 0, 0, 0], ["Mn", "1f", 0, 0.5, 0.5], ["Te", "2m", 0.3053, 0, 0.3672], ["Te", "2n", 0.2185, 0.5, 0.8475]], "relaxed_in": "r²SCAN+rVV10", "starting_structure": "a calculated one from the Alexandria database"}, "values": {"filled_shells": {"Cu 3d": {"electrons_per_atom": 9.7, "centre_eV": -3.5, "lower_mark_eV": -4.6, "upper_mark_eV": -2.5}, "Mn 3d": {"electrons_per_atom": 5.4, "centre_eV": -3.49, "lower_mark_eV": -4.6, "upper_mark_eV": -1.6}, "Te 5s": {"electrons_per_atom": 1.9, "centre_eV": -11.58, "lower_mark_eV": -12.9, "upper_mark_eV": -7.6}, "Te 5p": {"electrons_per_atom": 4.3, "centre_eV": -3.2, "lower_mark_eV": -5.6, "upper_mark_eV": -1.0}}, "states_at_the_fermi_level_per_eV_per_atom": 0.48, "mean_states_per_eV_per_atom_in_ranges_from_the_fermi_level": {"−1.5 to 0 eV": 0.45, "−0.3 to 0 eV": 0.37, "0 to 0.3 eV": 0.58, "0 to 1.5 eV": 0.54}, "shares_at_the_fermi_level_percent": {"Te 5p": 70, "Mn 3d": 17, "Cu 3d": 6, "Te 5s": 2, "the rest": 5}, "states_at_the_fermi_level_per_eV_per_atom_of_its_element": {"Cu 3d": 0.16, "Mn 3d": 0.48, "Te 5s": 0.015, "Te 5p": 0.5}}, "ground_state": {"method": "r²SCAN+rVV10", "program": "our DFT code", "energy_above_hull_meV_per_atom": 38, "magnetic_order": "ferromagnetic", "kind_of_order_is_decided_in_this_method": false}, "notes_on_the_results": {"notes": ["Within 1.5 eV of the Fermi level the density of states, per eV and atom and averaged over about 0.1 eV, is highest (0.76) at the lower end of that range. Within 1.5 eV of the Fermi level it is lowest (0.31) at −0.25 eV.", "The remaining notes are on the crystal's structure and ground state.", "Another structure of this formula, one built by analogy with a form of CuMnSe₄, in space group P2_1/c, lies 17 meV per atom below the crystal.", "The magnetic order is undecided, since the lowest states are too close to rank with confidence."]}, "run_times": {"this_property": ["Our DFT code, r²SCAN+rVV10 single point with density of states (6 atoms, 315 k-points, 2,040-point k-mesh for the density of states, spin-polarised): 54 s on 16 vCPUs (AMD EPYC)."]}}